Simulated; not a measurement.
{"property": "capture of carriers at a defect's level", "host": "α-quartz SiO₂", "formula": "SiO2", "space_group": "P3_221", "defect": "Pd on a site of Si", "symbol": "Pd_Si", "level": "(0/-1)", "method": "Every value is calculated by DFT, and not measured, in our plane-wave PAW DFT code. Each is under its method's name: the screened hybrid HSE06; DD-r²SCAN, which is r²SCAN with a share of 1/ε∞ = 0.417 of unscreened exact exchange; the middle-range hybrid HISS; or plain r²SCAN, whose gap is too narrow. The cell has 144 sites, on r²SCAN's lattice, with one mean-value k-point and smooth cutoffs centred on 510 eV (HSE06 and HISS) and 540 eV (DD-r²SCAN and r²SCAN). Each charge's start came from a search of many sites, shapes and spins in r²SCAN and HSE06. HSE06 relaxed those starts. To find two states that a downhill path joins, one charge's structure is then given the other charge and relaxed. Each method relaxed both states at those spins, and followed each along the line through the minima, with closed shells kept unpolarised. Lower electronic states were searched for at both minima's structures, and not at the other points. The points take a looser SCF tolerance than the default, which moved a test's energy by under 0.2 meV. Where the carrier leaves its orbital on the defect, the difference of the two curves is extended as a straight line. Levels have Kumagai and Oba's correction (Phys. Rev. B 89, 195205), and count from that method's own band edges. The ions beyond the cell are added, as a second vibration that a point charge displaces, to the relaxation energies, Huang–Rhys factors, light, barriers and cross-sections. Cross-sections follow Alkauskas, Yan and Van de Walle (Phys. Rev. B 90, 075202), on each method's anharmonic curves. All take HSE06's electron–phonon coupling with the bands within 26 meV of the edge, uncorrected for the cell's charge, and a point charge's Sommerfeld factor at HSE06's harmonic mean mass. That analysis is by our own code. There is no spin–orbit coupling, dispersion term, vibrational entropy or narrowing of the gap by vibrations.", "lab_check": {"result": "This kind missed most of the marks that were set before it was compared with measurements. Only its levels passed. The figures are HSE06's, mostly for Si, Ge and GaN, and no gate oxide or silicon nitride was checked.", "levels": "Passed in HSE06 and DD-r²SCAN, and missed in the other two. 55 of 57 were found, and missed by 0.13 eV on average (10% of the gap), and by up to 0.67. DD-r²SCAN's missed by 0.13, HISS's by 0.18 and r²SCAN's by 0.28. Differences within a host missed by 0.14 eV, which is 90% of their mean size, though those over 0.2 eV had the right sign in 93% of pairs. The only three in oxides (Ga₂O₃ and ZnO) were all about 0.4 eV too shallow (34 to 71% of their depth). HSE06's gaps of GaN and AlN are 8% too narrow, and the other hybrids' 5 to 16% too wide. Oxides' gaps may be further off.", "relaxation_energies": "Missed. 20 were too large by 0.17 eV on average (53% of the measured mean), as an offset and not a factor, and the other hybrids' were larger still. In GaN about 0.07 eV of that comes from how the measured ones are defined. Changes within a host were good to 28%, and those over 0.1 eV had the right sign in 96% of pairs. Ten phonon energies were 37% too low, largely as they leave out the ions beyond the cell.", "light": "Missed. All 16 energies were too low, by 0.45 eV on average (17%; DD-r²SCAN's missed by 12% and HISS's by 11%) and by up to 1.3 in ZnO, though changes over 0.2 eV within a host all had the right sign. Ten widths in GaN were within 11% on average, but their order was unreliable.", "cross_sections": "Missed badly. 30 of 44 got a value. The 16 that release under three times their relaxation energy were off by a median factor of 10, and by up to 10⁵. The other 14 were off by a median factor of about 6,000, and by up to 10¹⁰ or more, nearly all too low, as were all 7 at attractive centres.", "barriers": "Missed. The cross-sections' own had a value for only 11, which missed by 0.02 eV on average, or as much as their size. Of the 16 classical barriers on the curves, 8 were under 0.1 eV, and the rest were 0.12 to 2.3 eV. So a high barrier or a small cross-section here doesn't show that the real capture is slow."}, "known_error": "A random sample, of 69 levels of 25 defects, was repeated in HSE06 in a cell about twice as large, at one k-point. In gaps over 2 eV the levels moved by 0.3% of the gap on average, the relaxation energies by 1.5% of their mean and the barriers by 5% of theirs. In narrower gaps those were 1.3%, 7% and 27%, the last mostly in a few cases. Cross-sections typically moved under twofold, but at worst by over 10⁵ (in Ge). By the later, fuller set of those repeats, about one in nine distances between the minima, and one in seven Huang–Rhys factors, moved by 10% or more. Searching 26 crossings in all coordinates changed their barriers by about 20% of their mean, and lowered 5 by over 0.1 eV. In a small cell, VASP's HSE06 repeated 172 sums of the two relaxation energies to 0.3% of their mean in the wider gaps, and to 0.5% in the narrower. In one more it ended in another electronic state, and was 55% higher. A barrier that rests on an extended curve is rough. Searching 47 defects again, with three times the random moves, found a state that was over 0.1 eV lower at 5 of their 154 stable charges (3%), all in oxides.", "definitions": "Q is the mass-weighted distance along the straight line from the higher charge's minimum (x = 0) to the lower's (x = 1). A charge's relaxation energy is its energy at the other's structure above its own minimum. Its phonon energy is from the cell's curvature along Q about that minimum, and its Huang–Rhys factor counts the phonons in its relaxation. A barrier on the curves is the least classical energy at which the two states meet, with the carrier at its band's edge. Tunnelling or a crossing off the line can make a real activation energy far lower, and a repulsive centre's field adds to it. Marcus's is (released − λ)²/4λ, for the mean relaxation energy λ, where the two are within twofold. A capture is inverted if it releases more than the final charge's relaxation energy. Light's energies are vertical ones, between the level and that band's edge. They're given where they lie in the gap and both charges keep the carrier on the defect, and don't show that it glows. A width is at half height, for a Gaussian. It takes one vibration along the line for all those in the cell, and so is narrower than they would give wherever soft and stiff ones both take part. A cross-section is for direct capture by many phonons alone, into one final structure, and is the coefficient over √(3kT/m), with the density-of-states mass. It leaves out capture through excited or hydrogen-like states, other vibrations, Auger capture and light, so a real one can be far larger. The carrier is taken to be in its band, though many oxides trap holes by themselves. A host's atom between the sites, with an empty site beside it, has sometimes just swung aside by about 1 Å, with its bonds whole. A small v is a vacancy.", "notes_with_values_in_HSE06_unless_they_name_another_method": ["Some of these results are doubtful; see the notes after them."], "band_gap_eV": {"HSE06": 7.82, "DD-r²SCAN": 10.58, "HISS": 8.97, "r²SCAN": 6.61}, "level_above_valence_band_eV": {"HSE06": 2.75, "DD-r²SCAN": 4.0, "HISS": 3.06, "r²SCAN": 2.24}, "distance_between_the_minima_u½Å": {"HSE06": 4.01, "DD-r²SCAN": 3.69, "HISS": 3.76, "r²SCAN": 4.31}, "longest_move_of_an_atom_Å": {"HSE06": 0.32, "DD-r²SCAN": 0.3, "HISS": 0.3, "r²SCAN": 0.34}, "part_of_each_relaxation_energy_from_ions_beyond_the_cell_eV": 0.33, "states": [{"charge": 0, "net_spin_μB": 2, "structure_in_HSE06": "One Pd lies on a 4-fold site of Si, with 4 O at 1.86 to 1.90 Å.", "relaxation_energy_eV": {"HSE06": 0.98, "DD-r²SCAN": 1.08, "HISS": 1.05, "r²SCAN": 0.9}, "phonon_energy_meV": {"HSE06": 18, "DD-r²SCAN": 21, "HISS": 20, "r²SCAN": 16}, "Huang_Rhys_factor": {"HSE06": 38.0, "DD-r²SCAN": 39.0, "HISS": 38.0, "r²SCAN": 37.0}}, {"charge": -1, "net_spin_μB": 1, "structure_in_HSE06": "One Pd lies 0.40 Å from a 4-fold site of Si, with 4 O at 1.91 to 1.97 Å.", "relaxation_energy_eV": {"HSE06": 1.04, "DD-r²SCAN": 1.15, "HISS": 1.11, "r²SCAN": 0.98}, "phonon_energy_meV": {"HSE06": 21, "DD-r²SCAN": 24, "HISS": 23, "r²SCAN": 19}, "Huang_Rhys_factor": {"HSE06": 36.0, "DD-r²SCAN": 36.0, "HISS": 36.0, "r²SCAN": 36.0}}], "electron_capture": {"reaction": "Pd_Si(0) + e⁻ → Pd_Si(-1)", "centre": "neutral", "energy_released_eV": {"HSE06": 5.08, "DD-r²SCAN": 6.58, "HISS": 5.91, "r²SCAN": 4.37}, "barrier_rests_on_an_extended_curve_in": "HSE06, DD-r²SCAN, HISS and r²SCAN", "barrier_on_the_curves_eV": {"HSE06": "over 2.5", "DD-r²SCAN": "over 2.5", "HISS": "over 2.5", "r²SCAN": "over 2.5"}, "Marcus's_barrier_eV": {"HSE06": "over 2.5", "DD-r²SCAN": "over 2.5", "HISS": "over 2.5", "r²SCAN": "over 2.5"}, "emitted_light_eV": {"HSE06": 4.04, "DD-r²SCAN": 5.43, "HISS": 4.8, "r²SCAN": 3.39}, "its_width_at_0_K_eV": {"HSE06": 0.54, "DD-r²SCAN": 0.57, "HISS": 0.56, "r²SCAN": 0.53}, "absorbed_light_that_frees_the_carrier_eV": {"HSE06": 6.05, "DD-r²SCAN": 7.66, "HISS": 6.96, "r²SCAN": 5.27}, "doubts_on_the_cross_section": "In HSE06 the capture releases over three times its relaxation energy, where one vibration gives far too little, and other routes usually take over. The coupling along the line is very weak, as it is where symmetry forbids it, so other vibrations, or a band just past the edge, may carry the capture.", "direct_multiphonon_cross_section_at_300_K_cm²": {"HSE06": "under 1e-24", "DD-r²SCAN": "under 1e-24", "HISS": "under 1e-24", "r²SCAN": "under 1e-24"}, "in_HSE06": {"coupling_eV_per_u½Å": 0.0001, "coupling_taken_at": "Pd_Si(-1)", "Sommerfeld_factor_at_300_K": 1.0}}, "hole_capture": {"reaction": "Pd_Si(-1) + h⁺ → Pd_Si(0)", "centre": "attractive", "energy_released_eV": {"HSE06": 2.75, "DD-r²SCAN": 4.0, "HISS": 3.06, "r²SCAN": 2.24}, "barrier_rests_on_an_extended_curve_in": "DD-r²SCAN", "barrier_on_the_curves_eV": {"DD-r²SCAN": "over 2.5"}, "Marcus's_barrier_eV": {"HSE06": 0.75, "DD-r²SCAN": 1.87, "HISS": 0.91, "r²SCAN": 0.44}, "emitted_light_eV": {"HSE06": 1.77, "DD-r²SCAN": 2.92, "HISS": 2.02, "r²SCAN": 1.34}, "its_width_at_0_K_eV": {"HSE06": 0.54, "DD-r²SCAN": 0.56, "HISS": 0.55, "r²SCAN": 0.52}, "absorbed_light_that_frees_the_carrier_eV": {"HSE06": 3.79, "DD-r²SCAN": 5.15, "HISS": 4.17, "r²SCAN": 3.22}, "doubts_on_the_cross_section": "With the coupling at Pd_Si(-1) instead, HSE06 gives 5.5e-20 cm². An attractive centre often captures much faster through its hydrogen-like states.", "direct_multiphonon_cross_section_at_300_K_cm²": {"HSE06": 1.1e-18, "DD-r²SCAN": "under 1e-24", "HISS": 5.7e-20, "r²SCAN": 1.9e-16}, "in_HSE06": {"coupling_eV_per_u½Å": 0.022, "coupling_taken_at": "Pd_Si(0)", "Sommerfeld_factor_at_300_K": 63.0, "coefficient_at_300_K_cm³_per_s": 6.5e-12, "cross_section_cm²": {"150 K": 7.3e-19, "450 K": 2.6e-18}, "its_activation_energy_near_300_K_eV": 0.04}}, "agreement_between_methods": {"the_level_lies": {"in the gap's lower half": "HSE06, DD-r²SCAN, HISS and r²SCAN"}, "the_lower_barrier_on_the_curves_is": {"the hole's": "HSE06, HISS and r²SCAN", "neither, within 0.05 eV or both too high": "DD-r²SCAN"}, "the_electron's_capture_is": {"inverted": "HSE06, DD-r²SCAN, HISS and r²SCAN"}, "the_hole's_capture_is": {"inverted": "HSE06, DD-r²SCAN, HISS and r²SCAN"}, "range_of_λ_among_the_hybrids_as_percent_of_its_mean": 10}, "atoms_in_HSE06": {"orbital_that_takes_the_carrier": "By Löwdin's projections at x = 0.5 and one k-point, which can make like atoms differ, it has 46% on Pd1 (mostly d), 21% on O1 (mostly p) and 21% on O2 (mostly p), and 0% on the half of the atoms that is furthest from the defect.", "bonds_and_near_distances_that_change_most_Å_from_0_to_-1": ["O1–O2 3.56 → 3.78", "O3–Pd1 1.897 → 1.974", "O4–Pd1 1.897 → 1.974", "O1–Pd1 1.860 → 1.911", "O2–Pd1 1.860 → 1.911", "Si1–O1 1.623 → 1.578", "Si2–O2 1.623 → 1.578"], "columns": "atom | place at x = 0, in Å from the defect's middle | move to x = 1, in Å | moments at x = 0 and 1, in μB | Bader charges likewise", "nearest_atoms": ["Pd1 | 0.00 0.00 0.00 | 0.16 -0.28 0.00 | 0.97 0.65 | 1.57 1.40", "O1 | 1.74 0.39 -0.53 | 0.15 0.00 0.06 | 0.22 0.00 | -1.23 -1.40", "O2 | -1.21 -1.31 0.53 | -0.07 -0.13 -0.06 | 0.22 0.00 | -1.23 -1.40", "O3 | -0.90 0.34 -1.64 | 0.03 0.10 0.12 | 0.23 0.14 | -1.23 -1.35", "O4 | 0.15 0.95 1.64 | -0.10 0.03 -0.12 | 0.23 0.14 | -1.23 -1.35", "Si1 | 2.61 0.49 -1.90 | 0.03 0.03 0.05 | 0.01 0.00 | 3.33 3.33", "Si2 | -1.73 -2.01 1.90 | -0.04 -0.01 -0.05 | 0.01 0.00 | 3.34 3.33"]}, "curves_in_HSE06": {"columns": "x | Q in u½Å | the cell's energy in eV above its own minimum, of Pd_Si(0) | of Pd_Si(-1). Brackets mark a point that the curve leaves out, as one charge's electrons are changing their state there or before it, and a dash one that wasn't obtained.", "points": ["-1.83 | -7.33 | 2.494 | –", "-1.38 | -5.54 | 1.421 | –", "-0.94 | -3.77 | 0.623 | –", "-0.47 | -1.89 | 0.147 | (1.320)", "0.00 | 0.00 | 0.000 | 0.708", "0.25 | 1.00 | 0.040 | 0.418", "0.50 | 2.00 | 0.159 | 0.195", "0.75 | 3.01 | 0.359 | 0.051", "1.00 | 4.01 | 0.645 | 0.000", "1.42 | 5.69 | 1.328 | 0.161", "1.80 | 7.21 | 2.181 | 0.613", "2.19 | 8.79 | (3.277) | 1.398", "2.62 | 10.50 | (4.667) | 2.581"]}, "host_crystal": {"primitive_cell_Å": ["4.9192 0.0000 0.0000", "-2.4596 4.2602 0.0000", "0.0000 0.0000 5.4160"], "supercell_matrix": [[-2, 1, 0], [-2, -3, 0], [2, 1, 2]], "nearest_image_Å": 13, "means_over_directions_in_r²SCAN": {"optical_permittivity": 2.4, "static_permittivity": 4.5, "mean_longitudinal_optical_phonon_meV": 124}, "masses_of_one_band_and_valley_in_HSE06": {"electron": {"density_of_states": 0.49, "harmonic_mean": 0.49}, "hole": {"density_of_states": 4.2, "harmonic_mean": 3.0}}}, "notes_on_the_results": {"notes_with_values_in_HSE06_unless_they_name_another_method": ["This Pd_Si(0) lies 0.07 eV above the lowest that was found at that charge, and so is metastable. The level between the two charges' lowest states is at 2.82 eV from the valence band's edge.", "A level that involves a strongly relaxed state can depend on the cell. "]}, "run_times": ["HSE06 relaxation and search for lower electronic states in our DFT code, 3 runs (144 atoms): 21 to 28 s each on one H200.", "HSE06 relaxation and search for lower electronic states in our DFT code (144 atoms): 29 s on one H100.", "HSE06 in our DFT code: both charges' relaxations, the points of both curves, and the searches for lower electronic states (144 atoms): 164 s on one H200.", "HSE06 relaxation of the perfect supercell, and band edges in the primitive cell, in our DFT code (144 atoms): 15 s on one H200.", "HSE06 electron–phonon couplings with the band edges in our DFT code (144 atoms): 139 s on one H200.", "DD-r²SCAN in our DFT code: both charges' relaxations, the points of both curves, and the searches for lower electronic states (144 atoms): 291 s on one H100.", "DD-r²SCAN relaxation of the perfect supercell, and band edges in the primitive cell, in our DFT code (144 atoms): 14 s on one H200.", "HISS in our DFT code: both charges' relaxations, the points of both curves, and the searches for lower electronic states (144 atoms): 309 s on one H200.", "HISS relaxation of the perfect supercell, and band edges in the primitive cell, in our DFT code (144 atoms): 24 s on one H200.", "r²SCAN in our DFT code: both charges' relaxations, the points of both curves, and the searches for lower electronic states (144 atoms): 497 s on 32 vCPUs (AMD EPYC).", "r²SCAN relaxation of the perfect supercell, and band edges in the primitive cell, in our DFT code (144 atoms): 10 s on 32 vCPUs (AMD EPYC)."]}